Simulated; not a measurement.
{"formula": "Co5Ir2", "space_group": "C2/m", "property": "orbital make-up of the electronic states", "method": {"name": "r²SCAN, with Löwdin's projections of the states", "program": "our DFT code", "known_error": "In our tests on 61 crystals, our DFT code and VASP agreed within 0.05 eV on a centre and 1 point on a share nine times in ten, but another choice of orbitals often changes a share by 10 to 60% of itself, and typically moves a centre by 0.1 eV, or by 0.3 for an early metal's d and 0.7 for a metal's p."}, "notes": ["Our DFT code projects the states on free atoms' orbitals, made orthogonal by Löwdin's method, and our own script averages over energy, so counts and shares are approximate.", "A shell's centre is the mean energy of the middle 80% of its filled states, over all its element's atoms, and its marks are the means around their 10% and 90% points. Its count includes its share of the bonds, so a formally empty shell has one too.", "Energies are from the Fermi level, and states are counted down to −12 eV. A shell may have gaps between its marks, so its centre is a mean and needn't be a level. Weight in a distant band can pull a mark far out, and the centre too.", "Densities of states are of both spins, and are converged to about 5%, except beside narrow peaks and in dips. Those at the Fermi level are averaged over about 0.1 eV, so beside a steep edge they take in its tail.", "The rest of the states lies in shells that aren't named, such as most elements' outer s, or in no orbital, as between the atoms. Most metals' empty p shells aren't projected on, so their neighbours' counts and shares take in part of that weight.", "These states are calculated without spin–orbit coupling, which would split Ir 5d.", "The remaining notes are on the crystal's structure and ground state.", "r²SCAN puts the magnetic metals Cr, Fe and Co too low in energy beside many of their compounds, so one that has been made can seem unstable, most of all where that element is among its competing phases.", "The magnetic orders were compared without spin–orbit coupling, which is strong on Ir, and can change which is lowest.", "r²SCAN can give a metal moments that are too large, or that the real one lacks, and can choose the wrong order."], "values": {"filled_shells": {"Co 3d": {"electrons_per_atom": 7.7, "centre_eV": -2.99, "lower_mark_eV": -5.3, "upper_mark_eV": -0.9}, "Ir 5d": {"electrons_per_atom": 8.1, "centre_eV": -3.55, "lower_mark_eV": -5.9, "upper_mark_eV": -0.9}}, "states_at_the_fermi_level_per_eV_per_atom": 0.76, "mean_states_per_eV_per_atom_in_ranges_from_the_fermi_level": {"−1.5 to 0 eV": 1.17, "−0.3 to 0 eV": 0.7, "0 to 0.3 eV": 0.91, "0 to 1.5 eV": 1.13}, "shares_at_the_fermi_level_percent": {"Co 3d": 71, "Ir 5d": 20, "the rest": 9}, "states_at_the_fermi_level_per_eV_per_atom_of_its_element": {"Co 3d": 0.75, "Ir 5d": 0.53}}, "structure": {"cell": {"a": 8.148, "b": 3.639, "c": 5.798, "beta": 98.09}, "sites": [["Co", "2a", 0, 0, 0], ["Co", "4i", 0.1444, 0, 0.4261], ["Co", "4i", 0.2852, 0, 0.8583], ["Ir", "4i", 0.4267, 0, 0.2807]], "relaxed_in": "r²SCAN", "starting_structure": "a calculated one from the Alexandria database"}, "ground_state": {"method": "r²SCAN", "program": "our DFT code", "energy_above_hull_meV_per_atom": 36, "magnetic_order": "ferromagnetic"}, "notes_on_the_results": {"notes": ["Within 1.5 eV of the Fermi level the density of states, per eV and atom and averaged over about 0.1 eV, is highest (1.89) at −1.25 eV. Within 1.5 eV of the Fermi level it is lowest (0.68) at −0.15 eV."]}, "run_times": {"this_property": ["Our DFT code, r²SCAN single point with density of states (7 atoms, 726 k-points, 4,800-point k-mesh for the density of states, spin-polarised): 92 s on 16 vCPUs (AMD EPYC)."]}}